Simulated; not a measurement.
{"formula": "La2Ni", "space_group": "Cmcm", "property": "electric field gradients and quadrupole couplings", "method": {"name": "r²SCAN", "program": "our DFT code", "known_error": "In our tests on 74 crystals, 83 quadrupole couplings of various elements lay typically 10% from the measured ones, and within 25% four times in five, though small ones can be far off."}, "notes": ["The gradients are for atoms at rest. Vzz is the tensor's principal value of largest size. A coupling is the size of eQVzz/h, for the isotope's tabulated quadrupole moment Q (Stone, IAEA, INDC(NDS)-0833, 2021). A site's number counts its element's sites in the structure's order.", "The gradient at Ni is less sure than the known error says. In our repeats of gradients over 0.3 × 10²¹ V/m² that passed our other checks, our DFT code's and VASP's sizes differed by over a quarter at 17 of 48 sites of Ni and 12 of 44 of Ir, against 4% of all others."], "caution": "Some of these results are doubtful; see the notes after them.", "values": {"sites": {"La1": {"Vzz_1e21_V_per_m2": 11.8, "asymmetry": 0.17, "Vzz_axis": "at 86° to its shortest bond (to Ni)", "isotope": "139La", "quadrupole_coupling_size_MHz": 59.0, "highest_NQR_line_MHz": 12.6}, "La2": {"Vzz_1e21_V_per_m2": -5.87, "asymmetry": 0.58, "Vzz_axis": "along c", "isotope": "139La", "quadrupole_coupling_size_MHz": 29.3, "highest_NQR_line_MHz": 6.05}, "Ni": {"Vzz_1e21_V_per_m2": 5.44, "asymmetry": 0.96, "isotope": "61Ni", "quadrupole_coupling_size_MHz": 21.3, "highest_NQR_line_MHz": 12.2}}}, "structure": {"cell": {"a": 3.839, "b": 12.282, "c": 7.176}, "sites": [["La", "4a", 0, 0, 0], ["La", "4c", 0, 0.2738, 0.25], ["Ni", "4c", 0, 0.61, 0.25]], "relaxed_in": "r²SCAN", "starting_structure": "a calculated one from the Alexandria database"}, "ground_state": {"method": "r²SCAN", "program": "our DFT code", "energy_above_hull_meV_per_atom": 29, "magnetic_order": "none"}, "notes_on_the_results": {"notes": ["At Ni, a coarser mesh of k-points may change the gradient by up to a quarter, or by 0.04 × 10²¹ V/m² where it is small.", "Where the asymmetry is near 1, Vzz's sign and axis say little.", "The remaining notes are on the crystal's structure and ground state.", "Another structure of this formula, one from Alexandria in space group C2/m, lies 12 meV per atom below the crystal."]}, "run_times": {"this_property": ["Our DFT code, r²SCAN single point with electric field gradients (6 atoms, 2,400 k-points): 37 s on 16 vCPUs (Intel Xeon).", "Our DFT code, r²SCAN single point with electric field gradients (6 atoms, 1,120 k-points): 60 s on 4 vCPUs (Intel Xeon).", "Together these used 14 vCPU-minutes."]}}